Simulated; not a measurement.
{"formula": "RbH2PO3", "space_group": "P2_1/c", "property": "doping limits", "method": {"name": "r²SCAN supercells of the charged native defects, at one k-point, corrected for their size, and set against HSE06's band edges", "program": "VASP 6.6.1, with our DFT code for the band edges and the permittivity, and pydefect 0.10.1 for the correction", "known_error": "Where two crystals' limits differed by 0.75 eV or more, the one with the lower value had reached the higher measured carrier density in 26 of 26 p-type pairs, mostly against three oxides, and 36 of 47 n-type ones, and in wide gaps the limits can be too hopeful by 0.7 eV or more."}, "notes": ["A limit is the Fermi level at which the first of these native defects costs nothing, and says nothing of whether a dopant dissolves or is shallow.", "The remaining notes are on the crystal's structure and ground state.", "The gap in r²SCAN is typically 20 to 30% too narrow, by our tests."], "caution": "Some of these results are doubtful; see the notes after them.", "structure": {"cell": {"a": 7.547, "b": 8.695, "c": 12.535, "beta": 102.59}, "sites": [["Rb", "4e", 0.0531, 0.0192, 0.2305], ["Rb", "4e", 0.3992, 0.2408, 0.4875], ["H", "4e", 0.1945, 0.5906, 0.0187], ["H", "4e", 0.2676, 0.5916, 0.5487], ["H", "4e", 0.2357, 0.1505, 0.6931], ["H", "4e", 0.3704, 0.6384, 0.2444], ["P", "4e", 0.0719, 0.715, 0.0027], ["P", "4e", 0.4738, 0.5022, 0.2529], ["O", "4e", -0.0008, 0.7368, 0.1036], ["O", "4e", 0.062, 0.1891, 0.604], ["O", "4e", 0.1943, 0.6436, 0.4815], ["O", "4e", 0.3297, 0.1291, 0.7612], ["O", "4e", 0.395, 0.0052, 0.1374], ["O", "4e", 0.4497, 0.5149, 0.847]], "relaxed_in": "r²SCAN", "starting_structure": "a measured one from the Crystallography Open Database"}, "values": {"host_band_gap_eV": 8.1, "p_type_limit_above_valence_band_eV": null, "n_type_limit_below_conduction_band_eV": 3.27, "growth_for_these_limits": "the one that needs the least gas", "are_only_lower_bounds": true}, "ground_state": {"method": "r²SCAN", "program": "our DFT code", "energy_above_hull_meV_per_atom": 4, "magnetic_order": "none"}, "notes_on_the_results": {"notes": ["The limits are from vacancies of Rb, H, P and O; the vacancy of a whole PH₂O₃ ion; interstitial Rb, H, P and O; the antisites O on Rb, O on H, O on P, Rb on O, H on O, P on O, P on H and H on P. Of the sites of H and O, only three each were calculated. Net charges are in brackets, with any spin. With its electrons paired, each is taken at its usual charges, or, if it has none, at growing charges of both signs, up to one that is too great for it, and beyond 4 only as far as its ions' full charges lead. Unpaired electrons are tried where one of those states has a level for them. A listed state needn't be the defect's stable one anywhere in the gap, and at a high charge may include carriers that the host traps beside it. No molecular ion was calculated as an interstitial. The supercell has 112 atoms, and its images lie 11.5 Å apart. There, at one mean-value k-point, away from Γ, VASP relaxed 157 defect structures with PBEsol, and then, with r²SCAN, each defect's best at each charge that it held. A relaxation stops, often at its first step in the second functional, once it is predicted to gain under 4 meV more in the first or 8 meV in the second, and that gain is counted. One that runs out of steps may have up to 50 meV left. The size correction (after Kumagai and Oba) uses a static permittivity of 4.7 to 5.6 by axis.", "Aligned by the mean electrostatic potential, HSE06's valence-band top lies 0.77 eV below r²SCAN's, and its conduction-band bottom 0.25 eV above r²SCAN's, whose gap is 7.08 eV with the supercell's settings. The chemical potentials are bounded by the crystal's competing phases, calculated in our DFT code with r²SCAN at 0 K, and by H₂ and O₂ at 1000 K and 1 bar, with free energies from CODATA and the NIST-JANAF tables. Any lower form of its own formula is ignored. These energies put the crystal 4 meV per atom above its competing phases of other formulas, which is within the functional's error, so it is taken as level with them, which narrows the chemical potentials' range or fixes them.", "p-type limit: not settled, since a calculation gave no energy for P on H (2+), which might pin first. The structures that did settle put it at 2.95 eV or more, counted from the valence-band top into the gap. With the Fermi level at that value, the PH₂O₃ vacancy (+) costs nothing. This is with chemical potentials, counted from the elements at 0 K, of −1.93 eV for Rb, −0.02 eV for H, −0.08 eV for P and −3.41 eV for O, in equilibrium with solid PH₃ from our own calculations, solid Rb₂HPO₃ (structure by analogy), solid RbH₂PO₄ from the Materials Project and solid RbPO₃ from the Materials Project. By these energies the crystal can't form from H₂ and O₂ at 1000 K and 1 bar (−0.71 eV for H and −1.10 eV for O), so the growth that needs the least of those gases is taken, whether or not it is the best. For p-type doping it is usually the worst. The limit depends on how stable solid PH₃ and solid Rb₂HPO₃ really are, for which only a predicted structure was used.", "In that growth, with the Fermi level at the valence-band top, the formation energies, in the order in which the donors would pin it, are −2.95 eV for the PH₂O₃ vacancy (+), −2.89 eV for H on O (+), −2.79 eV for interstitial H (+), −5.56 eV for the O vacancy (2+), −2.49 eV for interstitial Rb (+), −7.11 eV for Rb on O (3+), −5.65 eV for interstitial P (3+), −1.88 eV for P on O (+), −1.85 eV for Rb on O (+), −3.35 eV for Rb on O (2+, spin 1/2), −4.90 eV for P on O (3+), −3.10 eV for P on O (2+, spin 1/2), −1.53 eV for the O vacancy (+, spin 1/2), −2.64 eV for interstitial P (2+, spin 1/2), 2.70 eV for O on H (+) and 9.61 eV for O on P (+). For P on O (5+) there is only a rough estimate from PBEsol, by which it would pin the Fermi level later. Around the PH₂O₃ vacancy (+), one H atom nearby moves 1.2 Å.", "n-type limit: 3.27 eV, counted from the conduction-band bottom into the gap. With the Fermi level there, the H vacancy (−) costs nothing. This is in the same growth. The limit depends on how stable solid PH₃ and solid Rb₂HPO₃ really are, for which only a predicted structure was used.", "In that growth, with the Fermi level at the conduction-band bottom, the formation energies, in the order in which the acceptors would pin it, are −3.27 eV for the H vacancy (−), −3.03 eV for O on H (−), −2.74 eV for the Rb vacancy (−), −6.03 eV for O on Rb (3−), −1.88 eV for P on O (−), −1.74 eV for interstitial H (−), −5.13 eV for O on H (3−), −3.30 eV for interstitial O (2−), −3.04 eV for H on P (2−), −4.21 eV for P on O (3−), −3.35 eV for the P vacancy (3−), −1.92 eV for P on O (2−, spin 1/2), −1.86 eV for O on H (2−, spin 1/2), −1.71 eV for O on Rb (2−, spin 1/2), −0.49 eV for interstitial O (−, spin 1/2), 2.34 eV for O on P (4−, spin 1/2), 1.95 eV for O on P (2−, spin 1/2), 1.14 eV for Rb on O (−), 4.66 eV for O on P (3−), 2.81 eV for O on Rb (−) and 5.96 eV for O on P (−). Where a defect costs more at a greater charge, by these energies it never takes that charge with the Fermi level in the gap. For a lower form of O on Rb (2−, spin 1/2), a lower form of O on H (3−), a lower form of O on P (3−), O on P (5−), Rb on O (3−) and Rb on O (2−) there is only a rough estimate from PBEsol, by which each would pin the Fermi level later. Around the H vacancy (−), its nearest O (at first 1.00 Å away) moves about 0.3 Å outwards.", "HSE06 often falls short in a gap this wide. DD-RSH-CAM, a hybrid whose exact exchange follows the crystal's screening in r²SCAN, puts the band edges 11.2 eV apart, by our DFT code and without spin–orbit coupling. In oxides that is often 0.5 eV or more too wide. With its edges in place of HSE06's, the same defects would give an n-type limit of 4.24 eV. That can't be trusted across so large a difference, but the limits from HSE06 are probably too hopeful.", "The PH₂O₃ vacancy (2+), O on H (3+), O on H (2+), O on P (3+) and O on P (2+) are left out, since each doesn't hold that charge here, and takes electrons from the valence band or from distant atoms. O on Rb (+), O on Rb (3+), the P vacancy (2−) and H on P (−) are left out, since each gave no energy, so a limit may in truth lie deeper in the gap. Whether a defect holds a charge was tested only in PBEsol or r²SCAN, so a state that is left out might be held with the Fermi level between r²SCAN's band edge and HSE06's. One of the runs for each of O on H (3+), O on P (+), O on P (3+), P on O (5+), O on Rb (3−) and Rb on O (3−) gave no usable energy, so a cheaper form may have been missed."]}, "run_times": {"this_property": ["Our DFT code, r²SCAN single point (56 atoms, 12 k-points): 10 s on 16 vCPUs (AMD EPYC).", "Our DFT code, HSE06 single point with band energies (56 atoms, 12 k-points, bands at 2 k-points): 3.8 min on 32 vCPUs (AMD EPYC).", "Our DFT code, r²SCAN single point with band energies (56 atoms, 24 k-points, bands at 4 k-points): 12 s on 16 vCPUs (AMD EPYC).", "Our DFT code, r²SCAN DFPT Γ-point phonons, permittivity and Born charges with their ground state (56 atoms, 12 k-points, further k-points of its own for the field's response): 2.8 min on 16 vCPUs (AMD EPYC).", "pydefect, finite-size charge corrections, 171 runs: 2 to 5 s each on 4 vCPUs, summing to 7.4 min.", "Our DFT code, r²SCAN DFPT permittivity and Born charges with their ground state (56 atoms, 12 k-points, further k-points of its own for the field's response): 80 s on 16 vCPUs (Intel Xeon).", "Our DFT code, RPA@r²SCAN dielectric matrix at one q-point with its ground state (56 atoms, 1 k-point, 3,349 empty bands, 100 eV screening cutoff): 6.5 min on 16 vCPUs (Intel Xeon).", "Our DFT code, DD-RSH-CAM single point (56 atoms, 12 k-points): 6.9 min on 32 vCPUs (Intel Xeon).", "Our DFT code, DD-RSH-CAM's screened stand-in single point with band energies (56 atoms, 12 k-points, bands at 2 k-points): 8.2 min on 32 vCPUs (Intel Xeon).", "Its runs, timed or not, include those on the perfect crystal, and any on an element, but not those behind its hull of competing phases."]}}